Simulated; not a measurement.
{"formula": "MnSiS4", "space_group": "C2/m", "property": "infrared spectrum", "method": {"name": "r²SCAN+rVV10, from the harmonic vibrations at Γ and the Born charges, with those charges from Berry phases, and with the electronic permittivity in HSE06", "program": "dft", "known_error": "In our tests of r²SCAN on 200 measured infrared and Raman lines of 41 crystals, half of the frequencies were within 1.6% and nine in ten within 7%, soft ones worst, but no intensity was compared with a measurement; none of those tests was on a magnet."}, "notes": ["In our tests HSE06's electronic permittivity was 5% below the measured one in MnO, and 7 to 25% below PBEsol+U's in four oxides.", "By symmetry, the optical modes are 4Ag + 2Bg, seen in Raman spectra alone; and 3Au + 6Bu, seen in infrared spectra alone.", "Only a few kinds of bond are examined in naming a mode's motion, so it may also stretch others.", "The lines are at their harmonic, transverse frequencies. Stability away from Γ wasn't calculated. Intensities are areas, averaged over directions and for a mole of the formula as it's written. A relative one has the largest as 100, and is null where symmetry forbids the line. Brackets give the direction of the field that is absorbed. Only the main shares of the kinetic energy are given.", "The remaining notes are on the crystal's structure and ground state.", "Without a U, the gap in r²SCAN+rVV10 of a compound with moments on an open d shell can be several times too narrow.", "r²SCAN+rVV10 can choose the wrong magnetic order, or give one to a crystal that really has none."], "values": {"infrared_active_lines": 9, "strongest_line_cm-1": 318, "its_intensity_km_per_mol": 1404, "total_intensity_km_per_mol": 3707, "highest_polar_longitudinal_frequency_cm-1": 491, "lines": [{"frequency_cm-1": 160, "symmetry": "Bu (⊥ b)", "relative_intensity": 0, "raman_active": false, "kinetic_energy": "S 48%, Mn 30%, Si 22%"}, {"frequency_cm-1": 170, "symmetry": "Au (∥ b)", "relative_intensity": 0, "raman_active": false, "kinetic_energy": "S 48%, Mn 29%, Si 22%"}, {"frequency_cm-1": 229, "symmetry": "Bg", "relative_intensity": null, "raman_active": true, "kinetic_energy": "S 100%"}, {"frequency_cm-1": 255, "symmetry": "Bu (⊥ b)", "relative_intensity": 5, "raman_active": false, "kinetic_energy": "S 52%, Mn 26%, Si 22%"}, {"frequency_cm-1": 261, "symmetry": "Ag", "relative_intensity": null, "raman_active": true, "kinetic_energy": "S 100%"}, {"frequency_cm-1": 268, "symmetry": "Bg", "relative_intensity": null, "raman_active": true, "kinetic_energy": "S 100%", "motion": "stretches Mn–S"}, {"frequency_cm-1": 274, "symmetry": "Ag", "relative_intensity": null, "raman_active": true, "kinetic_energy": "S 100%", "motion": "stretches Mn–S"}, {"frequency_cm-1": 280, "symmetry": "Au (∥ b)", "relative_intensity": 61, "raman_active": false, "kinetic_energy": "S 57%, Mn 43%", "motion": "stretches Mn–S"}, {"frequency_cm-1": 318, "symmetry": "Bu (⊥ b)", "relative_intensity": 100, "raman_active": false, "kinetic_energy": "S 44%, Mn 43%", "motion": "stretches Mn–S"}, {"frequency_cm-1": 332, "symmetry": "Au (∥ b)", "relative_intensity": 64, "raman_active": false, "kinetic_energy": "Si 64%, S 34%", "motion": "stretches Si–S"}, {"frequency_cm-1": 344, "symmetry": "Ag", "relative_intensity": null, "raman_active": true, "kinetic_energy": "S 100%", "motion": "stretches Mn–S"}, {"frequency_cm-1": 353, "symmetry": "Bu (⊥ b)", "relative_intensity": 0, "raman_active": false, "kinetic_energy": "S 73%, Mn 16%", "motion": "stretches Mn–S and Si–S"}, {"frequency_cm-1": 359, "symmetry": "Ag", "relative_intensity": null, "raman_active": true, "kinetic_energy": "S 100%"}, {"frequency_cm-1": 429, "symmetry": "Bu (⊥ b)", "relative_intensity": 22, "raman_active": false, "kinetic_energy": "Si 46%, S 31%, Mn 23%", "motion": "stretches Si–S"}, {"frequency_cm-1": 476, "symmetry": "Bu (⊥ b)", "relative_intensity": 10, "raman_active": false, "kinetic_energy": "Si 59%, S 31%", "motion": "stretches Si–S"}]}, "structure": {"cell": {"a": 12.881, "b": 3.308, "c": 5.762, "beta": 116.46}, "sites": [["Mn", "2a", 0, 0, 0], ["Si", "2d", 0, 0.5, 0.5], ["S", "4i", 0.1133, 0, 0.4501], ["S", "4i", 0.3867, 0, 0.0608]], "relaxed_in": "r²SCAN+rVV10", "starting_structure": "a calculated one from the Alexandria database"}, "ground_state": {"method": "r²SCAN+rVV10", "program": "dft", "energy_above_hull_meV_per_atom": 40, "magnetic_order": "antiferromagnetic"}, "notes_on_the_results": {"notes": ["The Born charges, as means over directions and each element's atoms, are 3.08 for Mn, 3.42 for Si and −1.62 for S. A line's dipole needn't follow from the mean Born charges, since their principal values run from 0.69 to 5.25 for Mn, from 0.74 to 5.52 for Si and from −3.01 to −0.23 for S."]}, "run_times": {"this_property": ["r²SCAN+rVV10 finite-difference Γ-point phonons with their ground state (12 atoms, 225 k-points, spin-polarised): 2.9 min on 16 vCPUs (AMD EPYC).", "r²SCAN+rVV10 single point with Berry-phase polarisation, 13 runs (12 atoms, 11×11×11 k-mesh, spin-polarised): 75 s to 3.6 min each on 16 vCPUs (Intel Xeon), summing to 28 min.", "HSE06 single point (12 atoms, 48 k-points, spin-polarised): 28 s on 16 vCPUs (Intel Xeon).", "HSE06 DFPT permittivity and Born charges with their ground state (12 atoms, 48 k-points, further k-points of its own for the field's response, spin-polarised): 33 min on 32 vCPUs (Intel Xeon).", "Together these used 26 vCPU-hours."]}}